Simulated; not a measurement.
{"formula": "Pd5Au5Zn2", "space_group": "C2/m", "property": "electric field gradients and quadrupole couplings", "method": {"name": "r²SCAN", "program": "our DFT code", "known_error": "These runs use's own PAW data, which differ from the ground state's."}, "notes": ["The gradients are for atoms at rest. Vzz is the tensor's principal value of largest size. A coupling is the size of eQVzz/h, for the isotope's tabulated quadrupole moment Q (Stone, IAEA, INDC(NDS)-0833, 2021). A site's number counts its element's sites in the structure's order.", "Spin–orbit coupling is left out, which can move the gradients at and beside Au. In our tests it moved some heavy elements' by next to nothing, and Bi's in Bi₂Se₃ by over half."], "caution": "Some of these results are doubtful; see the notes after them.", "structure": {"cell": {"a": 12.237, "b": 4.043, "c": 8.638, "beta": 118.09}, "sites": [["Pd", "2a", 0, 0, 0], ["Pd", "4i", 0.082, 0, 0.7436], ["Pd", "4i", 0.2513, 0, 0.2705], ["Au", "2d", 0, 0.5, 0.5], ["Au", "4i", 0.3331, 0, 0.0006], ["Au", "4i", 0.4088, 0, 0.7381], ["Zn", "4i", 0.1601, 0, 0.5022]], "relaxed_in": "r²SCAN", "starting_structure": "a calculated one from the Alexandria database"}, "values": {"sites": {"Pd1": {"Vzz_1e21_V_per_m2": 1.15, "asymmetry": 0.31, "isotope": "105Pd", "quadrupole_coupling_size_MHz": 18.4, "highest_NQR_line_MHz": 5.43}, "Pd2": {"Vzz_1e21_V_per_m2": -2.15, "asymmetry": 0.83, "isotope": "105Pd", "quadrupole_coupling_size_MHz": 34.4, "highest_NQR_line_MHz": 9.35}, "Pd3": {"Vzz_1e21_V_per_m2": 3.42, "asymmetry": 0.88, "isotope": "105Pd", "quadrupole_coupling_size_MHz": 54.5, "highest_NQR_line_MHz": 14.7}, "Au1": {"Vzz_1e21_V_per_m2": -6.7, "asymmetry": 0.3, "Vzz_axis": "at 41° to its shortest bond (to Pd)", "isotope": "197Au", "quadrupole_coupling_size_MHz": 88.6, "highest_NQR_line_MHz": 44.9}, "Au2": {"Vzz_1e21_V_per_m2": 1.48, "asymmetry": 0.36, "Vzz_axis": "along its bonds to Au and Pd", "isotope": "197Au", "quadrupole_coupling_size_MHz": 19.6, "highest_NQR_line_MHz": 10.0}, "Au3": {"Vzz_1e21_V_per_m2": 8.66, "asymmetry": 0.38, "Vzz_axis": "at 51° to its shortest bond (to Zn)", "isotope": "197Au", "quadrupole_coupling_size_MHz": 115, "highest_NQR_line_MHz": 58.6}, "Zn": {"Vzz_1e21_V_per_m2": -1.69, "asymmetry": 0.14, "isotope": "67Zn", "quadrupole_coupling_size_MHz": 4.97, "highest_NQR_line_MHz": 1.49}}}, "ground_state": {"method": "r²SCAN", "program": "our DFT code", "energy_above_hull_meV_per_atom": 38, "magnetic_order": "none"}, "notes_on_the_results": {"notes": ["At Au2, a coarser mesh of k-points changes the gradient by 15%.", "By Löwdin's projections in our DFT code, Au1's d orbitals hold 9.75 electrons, and dxy + dx²−y² − (dxz + dyz)/2 − dz² is 0.00, with z along the axis of Vzz; Au2's d orbitals hold 9.75 electrons, and dxy + dx²−y² − (dxz + dyz)/2 − dz² is 0.00, with z along the axis of Vzz; Au3's d orbitals hold 9.75 electrons, and dxy + dx²−y² − (dxz + dyz)/2 − dz² is 0.00, with z along the axis of Vzz. These counts move charge from anions to cations, so they compare only between sites with like neighbours, and to about 0.03 electron. A positive imbalance makes Vzz more positive, but uneven p orbitals, which aren't counted, often outweigh it.", "The gradient at Pd1, Pd2 and Pd3 is what is left of large parts that cancel. In our repeats of gradients over 0.3 × 10²¹ V/m² that passed our other checks, our DFT code's and VASP's sizes differed by over a quarter at 3 of 36 sites of Pd.", "The gradient at Au1, Au2 and Au3 is less sure than the known error says. Those of linear gold(I) were 11 to 38% too small, and those of square-planar gold(III) up to 1.9 mm/s off, most of all where the measured one is near zero.", "At Pd1, Pd2, Pd3 and Zn, a coarser mesh of k-points may change the gradient by up to a quarter, or by 0.04 × 10²¹ V/m² where it is small.", "Where the asymmetry is near 1, Vzz's sign and axis say little."]}, "run_times": {"this_property": ["Our DFT code, r²SCAN single point with electric field gradients (12 atoms, 1,120 k-points): 76 s on 16 vCPUs (Intel Xeon).", "Our DFT code, r²SCAN single point with electric field gradients on a coarser k-mesh as a check (12 atoms, 480 k-points): 39 s on 4 vCPUs (Intel Xeon).", "Our DFT code, r²SCAN single point (12 atoms, 480 k-points): 36 s on 16 vCPUs (Intel Xeon).", "Together these used 32 vCPU-minutes."]}}